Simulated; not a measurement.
{"title": "A matched pair for the selective deposition of HfO₂: HfI₄, with no inhibitor, on Cu(111) and on SiO₂", "precursor": "HfI₄ [hafnium tetraiodide]", "series": ["Selective deposition: HfI₄ [hafnium tetraiodide], with no inhibitor, on two surfaces. The first is each member in turn, and the second is amorphous SiO₂ with 4.1 OH per nm²", "Selective deposition: each precursor, with no inhibitor, on two surfaces. The first is bare Cu(111), and the second is amorphous SiO₂ with 4.1 OH per nm²", "Selective deposition: HfI₄ [hafnium tetraiodide], with no inhibitor, on two surfaces. The first is bare Cu(111), and the second is each member in turn"], "method": "Plane-wave PAW DFT, on periodic slabs. Learned potentials quenched any glass and proposed the poses and paths, and r²SCAN+rVV10 refined the lowest, so it gives the structures, bond lengths and charges. The other functionals' energies are single points on those structures, with hybrids only where the slab has a gap. A lower pose or path may exist, and only a few sorts of first reaction were searched.", "known_errors": "Such calculations failed our test of whether they predict a measured selectivity. A kinetic rule, which we fixed beforehand, turned their energies into a call of growth on one surface, on the other, or with no selectivity. It was right for 22 of 50 published cases (44%), where always saying “no selectivity” is right for 25. Of the 25 selective cases it got 6 and had 3 backwards, and it called 9 of the other 25 selective. Where all the functionals agreed it was right for 19 of 38. On 24 further cases it got 11, as does that same guess. This tests the slabs, the energies and that rule together, and says nothing of any one energy's accuracy. The simpler comparisons of rates that are given here weren't tested themselves, and neither they nor the methods' agreement should be read as a forecast of whether or where a film grows. Each surface is one small, ideal patch, which is taken to stay as it is. A rate is that of the most reactive site that was found, however scarce, so a face with few such sites can seem as reactive as one with many. Steps, grain boundaries, dirt, later reactions, the precursor's decomposition in the gas and the growth of nuclei are left out, so a ratio of first steps' rates isn't a film's selectivity. This method's transition states missed our check against measurements: r²SCAN+rVV10 put 18 of 19, mostly of small molecules on silicon and metals, lower against the gas than experiments do, and was off by 0.38 eV on average (76% of their mean size, or 3.7 decades in a rate at 250 °C), and rev-vdW-DF2 by 0.30 eV (59%). A second check judged r²SCAN+rVV10's mean errors by pass marks that we fixed beforehand. Its measurements are mostly of small molecules, and its desorptions mostly of weakly bound ones, near 200 K. The 55 free-energy barriers to desorption from metals were 22% off, mostly too high, which passes, but is no better than guessing one value for all (rev-vdW-DF2 was 30% off, mostly too low, and misses). Without Au and Ag r²SCAN+rVV10's error is 32%, which would miss. The 31 on bare oxides and graphite were 18% off, which passes (rev-vdW-DF2 was 29% off, and misses). The 20 prefactors of desorption were 1.5 decades off, mostly too high, which only just passes, but is no better than guessing one value for all. The 16 free-energy barriers to a first reaction on metals were 26% off, mostly too low, which misses (rev-vdW-DF2 was 26% off, mostly too low, and misses). The 14 free-energy barriers to a layer's decomposition on metals were 51% off, mostly too high, which misses, and is no better than guessing one value for all (rev-vdW-DF2 was 50% off, and misses). The worst was four times too high, in a perfect layer that left its fragments no free site, and 3 more layers gave no value. The 10 chances that a precursor reacts at a collision were 4.2 decades off, too high in 8, which misses, and is no better than guessing one value for all (rev-vdW-DF2 was 4.0 decades off, too high in 8, and misses). About half of those references are our estimates from the dose that saturates a face, whereas the calculation is for its best site. The 12 chances that H₂ or CH₄ reacts at a collision with a metal were 1.6 decades off, too high in 12, which passes (rev-vdW-DF2 was 1.0 decades off, too high in 10, and passes). The 43 full layers' densities were 27% off, which misses. On metals the outcome was right for 42 of 43 molecules that react on heating, and 18 of 27 that leave whole, which misses. Another 5 of its slowest cases hadn't ended. No rate was checked for a precursor of Mo, Ru or Hf, on a native oxide, or for any precursor on a layer. The SiO₂ slab isn't in its lowest form. The values here count from the slab as it was prepared, unless they say otherwise.", "definitions": "Energies are electronic ones, in eV, with no zero-point term. A binding energy, a top and a reaction energy count from the surface and the molecule apart, and are negative where they lie lower. A reaction's top is its highest saddle, or what stands in for one, and its products may lie higher still. Its barrier is that top above the whole molecule's bound state, as it's given. No barrier was searched between that state and the gas or a path's start, so the desorption barrier is taken as the binding's size. A reaction's values are those of the site where its path was followed, and its product may lie lower at another. A table of the fastest reaction's rates takes each method's own fastest at each temperature. A star marks what is bound to the surface, and ·H a molecule or ligand that has taken up a hydrogen.", "rates": {"about": "Rates are by transition-state theory, from each named method's energies on r²SCAN+rVV10's structures, with a value for each temperature. The spread is the range of the methods' logarithms. rev-vdW-DF2 and optB88-vdW are close kin, so their agreement shows little. Gases are ideal, with their translation, rigid rotation, symmetry number and spin. Calculated vibrations are r²SCAN+rVV10's harmonic ones, of the whole molecule and of the surface's light atoms that it engages. A small imaginary one counts as real, and any under 50 cm⁻¹ is raised to that. Every site is taken to cover 0.2 nm², to match the calculated one, to ignore its neighbours and to trap each molecule that strikes it while it's empty. Desorption follows from that by detailed balance. “At once” marks a constant over kT/h, about 10¹³ s⁻¹, where this theory fails and no spread is given. A reaction's rate is how fast an unreacted site is converted for good, if that were its only reaction. A product can fall back until its by-product leaves, or until a further step uses it up, which is assumed to take a second. Only the time that a site spends unreacted is counted, so a rate can exceed that step's. The rate includes the wait for a molecule, so it can't exceed the collisions, and methods that all reach that limit may still differ on the barrier. Tunnelling, other conformers and a weakly bound molecule's free gliding are left out, so the spread isn't the whole error. These are single steps on an ideal face, and not rates of growth.", "celsius": [150, 250, 350], "pressures_Pa": {"precursor": 10}}, "surfaces": {"Cu(111)": {"is": "bare Cu(111)", "work_function_eV": {"r²SCAN+rVV10": 4.93}}, "SiO₂": {"is": "amorphous SiO₂ with 4.1 OH per nm²", "note": "This is one patch of 1.5 nm² of one glass, whose sites differ from each other and from other patches'. It has strained small rings, and hollows about 5 Å deep.", "its_form_here": "These are the values of another form of the surface, 0.02 eV below the prepared one in r²SCAN+rVV10, to which it relaxed once a molecule was taken off.", "slab's_band_edges_from_the_vacuum_eV": {"r²SCAN+rVV10": {"highest_filled": -7.92, "lowest_empty": -1.74}, "HSE06-D3(BJ)": {"highest_filled": -8.86, "lowest_empty": -1.55}}}}, "precursor_on_the_clean_surfaces": {"Cu(111)": {"cell": "0.88 nm², 64 atoms before the gas, 4×4 k-points and 510 eV", "whole_molecule": {"held_by": "7 bonds between its Hf and the face's Cu and 8 bonds between its I and the face's Cu", "shortest_distances_Å": {"its Hf to the face's Cu": 2.39, "its I to the face's Cu": 2.74}, "its_most_stretched_bond": "Hf–I, by 10%", "bader_charge_of_the_bound_molecule_e": -0.05, "binding_energy_eV": {"r²SCAN+rVV10": -2.83, "rev-vdW-DF2": -2.14, "optB88-vdW": -2.1, "spread": "0.73 eV (26%)"}, "vibrations": "calculated", "desorption": {"log10_prefactor_per_second_at_250_C": 17.4, "log10_rate_constant_per_second": {"r²SCAN+rVV10": [-15.0, -8.8, -4.6], "rev-vdW-DF2": [-6.8, -2.1, 1.0], "optB88-vdW": [-6.3, -1.8, 1.3], "spread": [8.7, 7.0, 5.9]}}}, "fastest_reaction_by_r²SCAN+rVV10_at_250_C": {"equation": "HfI₄ → HfI₃* + I*", "doubts": ["Some of these results are doubtful; see the notes after them."], "sort": "scission of its Hf–I bond", "lengths_at_its_top_Å": {"Hf–I, parting": 3.89}, "bader_charge_of_the_gas's_atoms_at_its_end_e": 0.03, "barrier_eV": {"r²SCAN+rVV10": 0.2, "rev-vdW-DF2": 0.16, "optB88-vdW": 0.14, "spread": "0.06 eV (30%)"}, "top_eV": {"r²SCAN+rVV10": -2.63, "rev-vdW-DF2": -1.97, "optB88-vdW": -1.96, "spread": "0.67 eV (25%)"}, "reaction_energy_eV": {"r²SCAN+rVV10": -2.74, "rev-vdW-DF2": -2.12, "optB88-vdW": -2.14, "spread": "0.62 eV (23%)"}, "vibrations": "calculated", "log10_prefactor_per_second_at_250_C": 12.3, "notes_on_the_results": {"doubts": ["By r²SCAN+rVV10 at 250 °C its product mostly falls back, so its rate rests on the assumed further step, and would be higher if that is quicker, as when its parts move apart on the metal or one of them desorbs."]}}, "log10_rate_of_the_fastest_reaction_per_site_per_second": {"r²SCAN+rVV10": [-0.8, -0.6, -0.4], "rev-vdW-DF2": [0.0, 0.1, 0.1], "optB88-vdW": [0.8, 0.7, 0.6], "spread": [1.6, 1.3, 1.0]}}, "SiO₂": {"cell": "1.45 nm², 101 atoms before the gas, 1×1 k-points and 540 eV", "whole_molecule": {"held_by": "2 bonds between its Hf and the face's O and 1 hydrogen bond between its I and the face's H", "shortest_distances_Å": {"its Hf to the face's O": 2.27, "its I to the face's H": 2.64}, "its_most_stretched_bond": "Hf–I, by 6%", "bader_charge_of_the_bound_molecule_e": -0.02, "binding_energy_eV": {"r²SCAN+rVV10": -1.35, "rev-vdW-DF2": -1.09, "optB88-vdW": -1.35, "HSE06-D3(BJ)": -1.64, "ωB97M-V": -1.52, "spread": "0.55 eV (41%)"}, "vibrations": "calculated", "desorption": {"log10_prefactor_per_second_at_250_C": 18.6, "log10_rate_constant_per_second": {"r²SCAN+rVV10": [3.4, 6.3, 8.3], "rev-vdW-DF2": [6.5, 8.8, 10.4], "optB88-vdW": [3.4, 6.3, 8.3], "HSE06-D3(BJ)": [0.0, 3.5, 5.9], "ωB97M-V": [1.4, 4.7, 6.9], "spread": [6.5, 5.3, 4.5]}}}, "fastest_reaction_by_r²SCAN+rVV10_at_250_C": {"equation": "O–H* + HfI₄ → O–HfI₃* + HI", "sort": "exchange of its I with the face's O–H", "lengths_at_its_top_Å": {"O–H, parting": 1.35, "H–I, forming": 1.8, "Hf–O, forming": 2.02}, "barrier_eV": {"r²SCAN+rVV10": 0.54, "rev-vdW-DF2": 0.51, "optB88-vdW": 0.49, "HSE06-D3(BJ)": 0.7, "ωB97M-V": 0.7, "spread": "0.21 eV (39%)"}, "top_eV": {"r²SCAN+rVV10": -0.81, "rev-vdW-DF2": -0.58, "optB88-vdW": -0.86, "HSE06-D3(BJ)": -0.94, "ωB97M-V": -0.83, "spread": "0.36 eV (44%)"}, "reaction_energy_with_the_by_product_in_the_gas_eV": {"r²SCAN+rVV10": -0.58, "rev-vdW-DF2": -0.41, "optB88-vdW": -0.64, "HSE06-D3(BJ)": -0.67, "ωB97M-V": -0.8, "spread": "0.39 eV (67%)"}, "the_same_with_the_product_settled_to_a_lower_form_which_the_rates_do_not_use_eV": {"r²SCAN+rVV10": -0.7, "rev-vdW-DF2": -0.58, "optB88-vdW": -0.75, "HSE06-D3(BJ)": -0.79, "ωB97M-V": -0.87, "spread": "0.29 eV (41%)"}, "desorption_barrier_of_the_by_product_eV": {"r²SCAN+rVV10": 0.32, "rev-vdW-DF2": 0.29, "optB88-vdW": 0.37, "HSE06-D3(BJ)": 0.41, "ωB97M-V": 0.3, "spread": "0.12 eV (38%)"}, "vibrations": "calculated", "log10_prefactor_per_second_at_250_C": 13.8}, "log10_rate_of_the_fastest_reaction_per_site_per_second": {"r²SCAN+rVV10": [4.0, 3.9, 3.9], "rev-vdW-DF2": [4.0, 3.9, 3.7], "optB88-vdW": [4.0, 3.9, 3.9], "HSE06-D3(BJ)": [4.0, 3.9, 3.9], "ωB97M-V": [4.0, 3.9, 3.9], "spread": [0.0, 0.0, 0.2]}}}, "comparison": {"about": "These are calculated steps on ideal slabs, and no forecast of whether or where a film grows, even where the methods agree. A rule that we built on such steps called 22 of 50 published cases of selective deposition rightly (44%), where always saying “no selectivity” gets 25. What follows comes from the same states as the rates above. The precursor's uptake is how often an empty site gains it for at least a second. Where the bound molecule stays that long, every collision is assumed to count, less any that a calculated saddle before that state turns back. Otherwise it's the collisions times the chance of its likeliest reaction that leaves its central atom there. It has a range where a product can fall back or carry that atom off, or where the whole molecule, if it ignored its neighbours, would fill most sites but leaves within a second, as the further step that uses that state up takes a second or no time. Where r²SCAN+rVV10 has a by-product leave within that second, its calculated exit is the further step, and gives no range.", "log10_of_the_precursor's_uptake_on_Cu(111)_over_that_on_SiO₂": {"r²SCAN+rVV10": [0.0, 0.0, 0.0], "rev-vdW-DF2": [0.0, 0.0, -0.8], "optB88-vdW": [0.0, 0.0, -0.8], "spread": [0.0, 0.0, 0.8]}, "at_250_C": "By r²SCAN+rVV10, on Cu(111) the precursor binds by 2.8 eV and stays, and is assumed to be taken up at every collision, which is an upper limit, as any barrier on its way in is left out. On SiO₂ the precursor is taken up by reacting (O–H* + HfI₄ → O–HfI₃* + HI), at about 10^4 s⁻¹. Its calculated uptake is within tenfold on the two by all 3 methods. It's over 1 s⁻¹ on both by all 3 methods."}, "run_times": {"about": "Measured hours of all the calculations that this pair draws on, most of which other records share. A card is a GPU.", "programs": ["dft", "dft", "PET-MAD-S 1.6.0", "simple-dftd3 1.7"], "r²SCAN+rVV10": {"core_hours": 77.76}, "rev-vdW-DF2": {"core_hours": 8.3}, "optB88-vdW": {"core_hours": 10.69}, "HSE06-D3(BJ)": {"core_hours": 0.84, "card_hours": 0.03}, "ωB97M-V": {"core_hours": 6.67, "card_hours": 0.06}, "searches, and other runs": {"core_hours": 42.1, "card_hours": 0.03}}}